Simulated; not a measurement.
{"property": "hyperfine couplings of a paramagnetic defect, as ESR and ENDOR would see them", "host": "silicon", "formula": "Si", "defect": "Te on a site of Si next to a vacancy of Si", "symbol": "Te_Si–v_Si", "charge": 1, "spin_S": "1/2", "method": "Every coupling is calculated by DFT, and not measured, in the plane-wave PAW program VASP 6.6.1 (a patched build), with the tensors as in Szász, Hornos, Marsman and Gali (Phys. Rev. B 88, 075202). Each is under its method's name: the screened hybrid HSE06; DD-PBE0, an unscreened hybrid with a share of 1/ε∞ = 0.089 of exact exchange (with ε∞ from HSE06 in our DFT code); the meta-GGA r²SCAN; or the GGA PBEsol. With less exact exchange a trapped carrier tends to spread further. The cell has 216 sites, on r²SCAN's lattice from our DFT code, with the Γ point alone, a cutoff of 280 eV and the PAW files Si_GW and Te_GW. The starting structure and the spin came from an earlier search over sites, shapes and spins, in r²SCAN and HSE06 in our DFT code. HSE06 relaxed it at that spin, aiming at forces under 0.05 eV/Å. Each method was then made self-consistent at that one structure and spin, from HSE06's orbitals. To show the one k-point's error, which is probably smaller in the hybrids, PBEsol was also run on a 2×2×2 Monkhorst–Pack mesh. It leaves out the frozen core's polarisation at Si and Te. The calculation is scalar-relativistic, with no spin–orbit coupling, and so has no g shift and no orbital term. It has no vibrations either. Nuclear spins, moments and abundances are from EasySpin's table, after Stone (IAEA INDC(NDS)-0658 and 0650).", "lab_check": "For nuclei other than transition-metal guests' own, the method passed its check against 73 measured couplings of 45 centres: HSE06's median error in a coupling's size was 7%, with 65 within 30%. DD-PBE0's was 7%, r²SCAN's 10% and PBEsol's 19%. HSE06's median error in 16 measured quadrupole couplings' sizes was 8%, and 58 of 71 centres had the point group of their source's model. Signs weren't checked, and many of the measured values were read from abstracts or from others' tables. Another 8 measured centres have no finished calculation.", "known_error": "In tests in HSE06 on a few centres, the largest coupling of the atom with the most spin changed by up to 7% in a cell twice as large (5 centres, in SiC, AlN, Si₃N₄ and HfO₂), by up to 3% with a higher cutoff and finer grids (9 centres), and by under 1% when relaxed further (10). In the first two of those tests, weaker couplings changed by up to 11% and 6%. All of those were at the Γ point. For five more centres in smaller cells of InGaZnO₄, In₂O₃ and ZnO, three of them at a mean-value point, the higher cutoff and finer grids changed none by over 4%. In narrower gaps the spin reaches further, and the errors are larger: for Se⁺ in Si, in PBEsol, 512 sites on a mesh changed the nearest Si's coupling by about 20%, and a weaker one by over a factor of two. Each PAW file was tested on a few small radicals or free ions, against all-electron X2C in PySCF in the same functional, with the coupling's operator by our own code. Each isotope below has VASP's error in a for the worst test with s-like spin, and for the worst with pure p or d spin, whose a comes from polarisation alone, where there was such a test. Those errors are percentages of the all-electron HSE06 value, and a positive one lies on the side away from zero. With p or d spin, much of r²SCAN's and PBEsol's difference from HSE06 in a is this error in the core's treatment, so b and the atoms' spins compare the functionals more fairly. The field gradients weren't tested in that way. Quadrupole couplings of B, Zn, Ga, Ge and In may be somewhat off. Searching 61 defects again, with three times the random moves, found a lower state at 7 of their 183 stable charges (4%).", "definitions": "Couplings are for H = S·A·I, with the state's whole spin S, and include the sign of the isotope's magnetic moment. The isotropic part a is the contact term. The axial part b is half of the dipolar principal value of largest size, so an axial tensor has a + 2b along its axis and a − b across it. At g = 2, 28.0 MHz splits a line by 1 mT. Vzz is the electric field gradient's principal value of largest size, and η is |Vxx − Vyy|/|Vzz|. In the methods other than HSE06, b and Vzz are from the principal values whose axes lie nearest to HSE06's. An atom's spin is the net spin, in electrons, of all the space that is nearer to it than to any other atom, so a vacancy's is shared among its neighbours. The parts by angular momentum are those within its PAW sphere, which misses much of a diffuse orbital and can take in some of a neighbour's. Places are in Å from the defect's middle. They and the axes are in the Cartesian frame of the primitive cell below. A small v is a vacancy.", "structure_in_HSE06": {"in_words": "One Te lies on a 4-fold site of Si, with 3 Si at 2.59 to 2.60 Å. A 4-fold site of Si is empty, 2.17 Å from the Te.", "atoms_as_element_x_y_z_spin": ["Te -0.62 -0.62 0.64 0.01", "Si -0.41 1.72 -2.03 0.03", "Si 1.72 -0.41 -2.03 0.03", "Si 2.02 2.02 0.74 0.53", "Si 0.68 -2.21 2.21 0.00", "Si -2.21 0.68 2.21 0.00", "Si -2.20 -2.20 -0.70 0.02"]}, "spin_on_all_atoms_by_element": {"HSE06": {"Si": 0.99, "Te": 0.01}, "DD-PBE0": {"Si": 0.99, "Te": 0.01}, "r²SCAN": {"Si": 0.99, "Te": 0.01}, "PBEsol": {"Si": 0.99, "Te": 0.01}, "PBEsol on the mesh": {"Si": 0.98, "Te": 0.01}}, "isotopes": {"¹²⁵Te": {"I": "1/2", "γ/2π_MHz/T": -13.545, "natural_abundance_percent": 7.07, "tests_on_radicals": {"with s-like spin": {"all_electron_a_in_HSE06_MHz": -3150, "VASP's_error_percent": {"HSE06": -4, "r²SCAN": -17, "PBEsol": 0}}, "with pure p spin": {"all_electron_a_in_HSE06_MHz": 307, "VASP's_error_percent": {"HSE06": 92, "r²SCAN": 212, "PBEsol": 50}}, "VASP's_error_in_b_in_HSE06_percent": 3}}, "²⁹Si": {"I": "1/2", "γ/2π_MHz/T": -8.465, "natural_abundance_percent": 4.6832, "tests_on_radicals": {"with s-like spin": {"all_electron_a_in_HSE06_MHz": -416, "VASP's_error_percent": {"HSE06": 1, "r²SCAN": -5, "PBEsol": 2}}, "with pure p spin": {"all_electron_a_in_HSE06_MHz": -145, "VASP's_error_percent": {"HSE06": 3, "r²SCAN": -15, "PBEsol": 8}}, "VASP's_error_in_b_in_HSE06_percent": -1}}}, "about_the_shells": "No symmetry was imposed on the runs. The approximate point group has those of the crystal's operations that keep the nearby atoms within 0.07 Å (0.2 Å in a flexible network, if its bonds match), and the main spins and their couplings within 15%, in HSE06 or on a mesh if one was run. Spins and tensors are averaged over it, since the supercell and its k-point often have less symmetry than the defect. Where they split like nuclei by more than that, the group found is too low. A shell is the nuclei of one element that lie about as far from the defect's middle and whose principal values match within about 5% of the largest, by symmetry or by chance. Its values are their mean, and its place, neighbours and axis are those of one of them. Only the defect's own atoms, those with the most spin and the most strongly coupled are given, and none that lies nearly as close to the defect's image in the next cell. The values are for one frozen structure, whose spin can be gathered on fewer atoms than ESR finds. A real centre that hops or tunnels between like distortions shows their average, and one on another of the host's sites may differ.", "approximate_point_group": "Cs", "shells": [{"nucleus": "¹²⁵Te", "count": 1, "role": "the defect's own", "place_Å": "-0.62 -0.62 0.64", "from_the_nearest_atom_with_the_most_spin_Å": 3.74, "neighbours": "3 Si at 2.59 to 2.60 Å", "spin_on_each_atom": {"HSE06": 0.012, "DD-PBE0": 0.012, "r²SCAN": 0.01, "PBEsol": 0.012, "PBEsol on the mesh": 0.015}, "spin_in_its_sphere_in_HSE06": {"s": 0.002, "p": -0.001, "d": 0.003}, "isotropic_a_MHz": {"r²SCAN": -168, "PBEsol": -151, "PBEsol on the mesh": -118}, "axial_b_MHz": {"PBEsol": 1.38, "PBEsol on the mesh": 3.42}, "principal_values_in_HSE06_MHz": [-139, -131, -114], "axis_of_b_in_HSE06": "0.55 0.55 0.63"}, {"nucleus": "²⁹Si", "count": 1, "role": "the one with the most spin in HSE06", "place_Å": "2.02 2.02 0.74", "neighbours": "3 Si at 2.34 Å", "spin_on_each_atom": {"HSE06": 0.535, "DD-PBE0": 0.48, "r²SCAN": 0.519, "PBEsol": 0.387, "PBEsol on the mesh": 0.422}, "spin_in_its_sphere_in_HSE06": {"s": 0.035, "p": 0.178, "d": -0.001}, "isotropic_a_MHz": {"HSE06": -287, "DD-PBE0": -249, "r²SCAN": -313, "PBEsol": -215, "PBEsol on the mesh": -231}, "axial_b_MHz": {"HSE06": -56.9, "DD-PBE0": -51.6, "r²SCAN": -55.5, "PBEsol": -41.4, "PBEsol on the mesh": -44.7}, "principal_values_in_HSE06_MHz": [-401, -230, -230], "axis_of_b_in_HSE06": "0.58 0.58 0.58"}, {"nucleus": "²⁹Si", "count": 2, "place_Å": "1.99 4.71 3.46", "from_the_nearest_atom_with_the_most_spin_Å": 3.83, "neighbours": "4 Si at 2.35 to 2.36 Å", "spin_on_each_atom": {"HSE06": 0.038, "DD-PBE0": 0.038, "r²SCAN": 0.038, "PBEsol": 0.036, "PBEsol on the mesh": 0.038}, "spin_in_its_sphere_in_HSE06": {"s": 0.003, "p": 0.014, "d": 0.001}, "isotropic_a_MHz": {"HSE06": -26.8, "DD-PBE0": -24.7, "r²SCAN": -29.3, "PBEsol": -23.6, "PBEsol on the mesh": -26.6}, "axial_b_MHz": {"HSE06": -5.01, "DD-PBE0": -4.95, "r²SCAN": -5.02, "PBEsol": -4.44, "PBEsol on the mesh": -4.68}, "principal_values_in_HSE06_MHz": [-36.8, -22.2, -21.3], "axis_of_b_in_HSE06": "0.58 0.58 0.58"}, {"nucleus": "²⁹Si", "count": 1, "place_Å": "4.71 4.71 0.72", "from_the_nearest_atom_with_the_most_spin_Å": 3.81, "neighbours": "4 Si at 2.36 Å", "spin_on_each_atom": {"HSE06": 0.036, "DD-PBE0": 0.036, "r²SCAN": 0.036, "PBEsol": 0.034, "PBEsol on the mesh": 0.036}, "spin_in_its_sphere_in_HSE06": {"s": 0.003, "p": 0.014, "d": 0.001}, "isotropic_a_MHz": {"HSE06": -24.7, "DD-PBE0": -22.0, "r²SCAN": -26.9, "PBEsol": -18.5, "PBEsol on the mesh": -23.9}, "axial_b_MHz": {"HSE06": -4.76, "DD-PBE0": -4.7, "r²SCAN": -4.78, "PBEsol": -4.21, "PBEsol on the mesh": -4.42}, "principal_values_in_HSE06_MHz": [-34.2, -20.3, -19.5], "axis_of_b_in_HSE06": "0.58 0.58 0.58"}, {"nucleus": "²⁹Si", "count": 2, "place_Å": "-0.41 1.72 -2.03", "from_the_nearest_atom_with_the_most_spin_Å": 3.7, "neighbours": "3 Si at 2.35 to 2.48 Å", "spin_on_each_atom": {"HSE06": 0.027, "DD-PBE0": 0.028, "r²SCAN": 0.025, "PBEsol": 0.032, "PBEsol on the mesh": 0.033}, "spin_in_its_sphere_in_HSE06": {"s": 0.003, "p": 0.004, "d": 0.002}, "isotropic_a_MHz": {"HSE06": -27.0, "DD-PBE0": -28.5, "r²SCAN": -33.5, "PBEsol": -32.9, "PBEsol on the mesh": -36.2}, "axial_b_MHz": {"HSE06": -2.0, "DD-PBE0": -2.16, "r²SCAN": -1.97, "PBEsol": -2.47, "PBEsol on the mesh": -2.19}, "principal_values_in_HSE06_MHz": [-31.0, -25.7, -24.3], "axis_of_b_in_HSE06": "0.67 -0.50 0.55"}, {"nucleus": "²⁹Si", "count": 2, "place_Å": "-2.03 0.60 -3.36", "from_the_nearest_atom_with_the_most_spin_Å": 5.94, "neighbours": "4 Si at 2.34 to 2.38 Å", "spin_on_each_atom": {"HSE06": 0.021, "DD-PBE0": 0.022, "r²SCAN": 0.023, "PBEsol": 0.023, "PBEsol on the mesh": 0.022}, "spin_in_its_sphere_in_HSE06": {"s": 0.002, "p": 0.009}, "isotropic_a_MHz": {"PBEsol": -12.5, "PBEsol on the mesh": -18.7}, "axial_b_MHz": {"HSE06": -3.08, "DD-PBE0": -3.2, "r²SCAN": -3.2, "PBEsol": -3.29, "PBEsol on the mesh": -2.9}, "principal_values_in_HSE06_MHz": [-21.1, -12.0, -11.8], "axis_of_b_in_HSE06": "0.65 0.48 0.59"}, {"nucleus": "²⁹Si", "count": 2, "place_Å": "6.07 0.63 4.81", "from_the_nearest_atom_with_the_most_spin_Å": 5.91, "neighbours": "4 Si at 2.35 to 2.36 Å", "spin_on_each_atom": {"HSE06": 0.015, "DD-PBE0": 0.016, "r²SCAN": 0.016, "PBEsol": 0.017, "PBEsol on the mesh": 0.016}, "spin_in_its_sphere_in_HSE06": {"s": 0.001, "p": 0.006, "d": 0.001}, "isotropic_a_MHz": {"HSE06": -10.9, "DD-PBE0": -10.9, "r²SCAN": -12.4, "PBEsol": -12.2, "PBEsol on the mesh": -13.5}, "axial_b_MHz": {"HSE06": -1.98, "DD-PBE0": -2.03, "r²SCAN": -2.02, "PBEsol": -1.97, "PBEsol on the mesh": -1.78}, "principal_values_in_HSE06_MHz": [-14.9, -9.12, -8.69], "axis_of_b_in_HSE06": "0.63 -0.47 0.62"}, {"nucleus": "²⁹Si", "count": 1, "place_Å": "6.07 6.07 -0.64", "from_the_nearest_atom_with_the_most_spin_Å": 5.9, "neighbours": "4 Si at 2.35 to 2.36 Å", "spin_on_each_atom": {"HSE06": 0.015, "DD-PBE0": 0.015, "r²SCAN": 0.015, "PBEsol": 0.015, "PBEsol on the mesh": 0.015}, "spin_in_its_sphere_in_HSE06": {"s": 0.001, "p": 0.005}, "isotropic_a_MHz": {"HSE06": -10.3, "DD-PBE0": -10.3, "r²SCAN": -11.7, "PBEsol": -11.8, "PBEsol on the mesh": -11.8}, "axial_b_MHz": {"HSE06": -1.87, "DD-PBE0": -1.87, "r²SCAN": -1.88, "PBEsol": -1.69, "PBEsol on the mesh": -1.73}, "principal_values_in_HSE06_MHz": [-14.1, -8.63, -8.28], "axis_of_b_in_HSE06": "0.63 0.63 -0.46"}], "agreement_between_methods": {"about": "Each is against HSE06. The overlap is 1 − Σ|s − s′|/Σ(|s| + |s′|) over all atoms, and is 1 where their spins are the same. The counts and the mean are over the shells above that have a principal value of 5 MHz or more in HSE06, and the mean is of the changes' sizes, in the principal value whose axis lies nearest to that of HSE06's largest.", "DD-PBE0": {"overlap_of_the_atoms'_spins": 0.95, "shells_with_the_same_sign_of_a": "8 of 8", "same_strongest_shell": true, "mean_change_in_the_largest_principal_value_percent": 5}, "r²SCAN": {"overlap_of_the_atoms'_spins": 0.96, "shells_with_the_same_sign_of_a": "8 of 8", "same_strongest_shell": true, "mean_change_in_the_largest_principal_value_percent": 13}, "PBEsol": {"overlap_of_the_atoms'_spins": 0.85, "shells_with_the_same_sign_of_a": "8 of 8", "same_strongest_shell": true, "mean_change_in_the_largest_principal_value_percent": 15}}, "host_crystal": {"space_group": "Fd-3m", "primitive_cell_Å": ["0.0000 2.7221 -2.7221", "-2.7221 -2.7221 0.0000", "0.0000 2.7221 2.7221"], "supercell_matrix": [[-3, -6, -3], [-3, 0, 3], [-3, 0, -3]], "nearest_image_Å": 16.3}, "run_times": ["a rough start in PBEsol or PBEsol+U, an HSE06 relaxation, and the couplings in HSE06 and then in the three other methods, and in PBEsol on a mesh, in VASP (215 atoms): 3,365 s on 32 vCPUs (Intel Xeon)."]}